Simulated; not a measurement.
{"formula": "Cu2FeGaO4", "space_group": "P-3m1", "property": "magnetic ground state among collinear orders", "method": {"name": "r²SCAN+U (U = 2.5 eV on Fe)", "program": "dft", "known_error": "On oxides and halides with a U in our tests, it told rightly whether a magnet has a net moment or is an antiferromagnet in 158 of 184, missed measured ordered moments by 0.3 μB on average, and gave an order to 10 of 11 that really have none. Its competing phases and elements may have used any of our builds. Put on one zero, their energies agreed within 0.13 meV per atom in nine of ten, but about one magnetic run in fifty ended in another state."}, "notes": ["The moments are spins alone, and a site's is that within a sphere whose radius is about 0.4 of its atom's shortest bond.", "A label such as O1 counts that element's sites, in the structure's order.", "r²SCAN binds monovalent Cu in oxides too weakly against divalent Cu and the metal, by about 0.1 eV for each Cu atom in our test against measurement. So it makes Cu₂O unstable against CuO and Cu, though the real one is stable.", "In our tests on oxides, the gap in r²SCAN with a U missed measured ones by 0.5 eV on average, and was about as often too wide as too narrow."], "caution": "Some of these results are doubtful; see the notes after them.", "values": {"magnetic_order": "antiferromagnetic", "kind_of_order_is_decided_in_this_method": true, "net_moment_μB_per_formula_unit": 0.0, "site_moments_μB": {"Fe": [3.98, -3.98], "O1": [0.26, -0.26, 0.09, -0.09]}, "list_of_orders": [{"order": "the ground state's order (spins opposed in 1/3 of the Fe–Fe pairs at 3.00 Å and all at 11.45 Å)", "energy_meV_per_magnetic_atom": -3.5}, {"order": "spins opposed in 1/3 of the Fe–Fe pairs at 3.00 Å and half at 11.45 Å", "energy_meV_per_magnetic_atom": -3.4}, {"order": "spins opposed in 1/3 of the Fe–Fe pairs at 3.00 Å and none at 11.45 Å", "energy_meV_per_magnetic_atom": -3.4}, {"order": "spins opposed in none of the Fe–Fe pairs at 3.00 Å and all at 11.45 Å", "energy_meV_per_magnetic_atom": 0.0}, {"order": "parallel spins", "energy_meV_per_magnetic_atom": 0}]}, "structure": {"cell": {"a": 3, "c": 11.439}, "sites": [["Cu", "2d", "1/3", "2/3", 0.2511], ["Fe", "1a", 0, 0, 0], ["Ga", "1b", 0, 0, 0.5], ["O", "2d", "1/3", "2/3", 0.0915], ["O", "2d", "1/3", "2/3", 0.4129]], "relaxed_in": "r²SCAN+U (U = 2.5 eV on Fe)", "starting_structure": "a calculated one from the Open Quantum Materials Database"}, "ground_state": {"method": "r²SCAN+U", "program": "dft", "energy_above_hull_meV_per_atom": 9}, "notes_on_the_results": {"notes": ["By their coarse meshes of k-points, the list's energies can be several meV off.", "Spins are opposed in 1/3 of the Fe–Fe pairs at 3.00 Å. The spins form (012) layers 2.4 Å apart, two up and two down.", "This is the lowest state found from nine collinear starts. The list's distances and energies, per Fe, are from rougher runs with fewer k-points, on the structure relaxed from parallel spins. With the two compared states relaxed and with the full k-points, this state lies 4.4 meV per Fe below parallel spins. The list leaves out further states, from +3.2 up."]}}